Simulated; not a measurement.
{"material": "amorphous Si₉₀H₁₀ at 2.382 g/cm³", "nominal_atomic_percent": {"H": 10.0, "Si": 90.0}, "how_its_cells_were_made": "Learned potentials (NEPs) cooled 6 melts of about 107 atoms (starting temperature 1900 to 2200 K) at 4.2 to 300 K/ps, at the stated density. Of several coolings of each, the amorphous one of lowest energy was annealed by the learned potential PET-MAD. The amorphous ones were 2 from NEP89 and 4 from the NEP fitted to PBEsol. VASP, in r²SCAN+rVV10 without spin, then relaxed each glass's atoms at 0 K. Springs hindered gas molecules from forming while it was hot. The density is an input. So fast a quench leaves far more dangling bonds than a real film has, and the composition may really crystallise or unmix.", "cell": "Number 4 of 6. One cell's values scatter about the glass's.", "atoms_in_the_cell": {"H": 10, "Si": 95}, "structure": {"method": "A learned potential's quench, last relaxed in r²SCAN+rVV10 by our DFT code.", "cubic_cell_side_angstrom": 12.313, "positions_angstrom": {"H": [[5.98, 10.36, 4.68], [4.05, 2.9, 2.29], [10.57, 8.22, 1.93], [0.91, 9.46, 9.45], [8.79, 0.87, 6.2], [10.32, 9.3, 7.0], [1.46, 1.8, 7.75], [10.93, 7.95, 4.11], [9.42, 8.12, 5.62], [5.42, 9.95, 12.3]], "Si": [[11.9, 1.42, 6.69], [2.73, 4.71, 0.2], [3.94, 4.9, 9.14], [9.49, 7.29, 10.44], [6.11, 2.33, 11.71], [2.23, 1.07, 0.94], [6.0, 0.88, 3.89], [1.98, 11.8, 4.92], [11.39, 11.87, 8.01], [1.22, 7.5, 2.28], [1.75, 10.67, 9.7], [6.26, 8.51, 9.69], [7.5, 7.76, 11.56], [7.04, 11.27, 7.46], [9.29, 5.12, 9.77], [1.92, 5.27, 2.37], [9.22, 7.11, 7.04], [8.92, 9.17, 4.5], [6.98, 5.06, 9.42], [0.7, 5.25, 11.37], [8.42, 8.48, 8.74], [0.1, 8.01, 4.28], [7.89, 1.41, 2.63], [7.27, 4.17, 5.97], [9.58, 4.03, 11.79], [4.23, 6.5, 0.17], [7.38, 4.07, 0.3], [2.9, 10.23, 11.62], [7.97, 3.79, 2.52], [6.26, 2.5, 7.26], [9.56, 3.88, 5.81], [10.58, 10.73, 3.65], [9.56, 5.55, 2.66], [3.04, 8.56, 3.31], [8.61, 10.93, 12.28], [4.14, 3.41, 7.33], [6.29, 6.77, 3.6], [4.65, 2.8, 3.66], [11.38, 8.35, 11.25], [9.29, 1.74, 9.6], [4.07, 3.38, 11.0], [6.3, 5.82, 11.6], [7.08, 2.66, 9.48], [11.03, 5.26, 0.84], [1.2, 1.7, 4.89], [11.63, 10.96, 1.42], [7.05, 6.11, 7.22], [12.26, 4.06, 2.45], [3.6, 12.1, 6.58], [0.48, 5.98, 5.3], [11.03, 4.84, 4.29], [9.91, 0.67, 3.43], [5.87, 7.56, 5.77], [3.47, 10.38, 8.1], [0.96, 7.35, 10.4], [11.74, 9.72, 7.19], [4.64, 0.84, 0.63], [0.16, 10.24, 5.05], [3.11, 7.98, 11.1], [7.97, 8.99, 1.11], [12.28, 12.05, 10.17], [11.22, 0.94, 1.51], [3.21, 1.31, 10.2], [8.37, 7.56, 2.91], [5.83, 9.72, 1.41], [0.19, 5.79, 7.54], [0.68, 7.94, 8.15], [9.91, 1.62, 5.55], [4.28, 7.27, 9.16], [5.85, 0.49, 6.18], [3.04, 3.23, 5.27], [1.15, 1.44, 11.22], [9.08, 12.03, 8.47], [9.84, 1.72, 11.97], [10.43, 4.83, 7.77], [2.91, 8.19, 7.47], [11.57, 7.55, 1.05], [4.81, 7.72, 2.08], [7.81, 0.78, 0.37], [2.6, 5.38, 4.59], [4.49, 11.84, 11.02], [1.66, 4.82, 9.04], [0.35, 3.3, 10.17], [5.06, 11.68, 2.42], [2.93, 1.55, 7.96], [3.54, 7.45, 5.36], [10.97, 10.6, 11.46], [8.9, 10.41, 10.06], [11.14, 2.75, 8.52], [6.9, 9.69, 5.67], [1.69, 11.08, 1.15], [6.26, 4.46, 3.89], [5.53, 10.67, 9.23], [2.98, 10.86, 3.06], [0.74, 1.93, 2.54]]}}, "density": {"method": "It's an input.", "g_per_cm3": 2.38}, "pressure": {"method": "The static pressure at that density, in r²SCAN+rVV10 by our DFT code.", "known_error": "It was within 1.5 GPa of VASP's in 19 films. It depends on the quench, and isn't a prediction of a deposited film's stress.", "gpa": 3.3}, "thermal_conductivity": {"method": "Calculated by the harmonic theory of Allen and Feldman, in r²SCAN+rVV10 without spin, by our plane-wave PAW DFT code. That relaxed the cell's atoms again at its volume, to 0.003 eV/Å, and found its force constants by perturbation theory, at 500 eV and the k-point (¼, ¼, ¼). They were interpolated to 4×4×4 wavevectors. The long-ranged forces of the Born charges are left out in this cell, where the filled and empty levels at that k-point, which may be a defect's, lie within 0.5 eV, and the levels there are smeared by 0.05 eV. A mode's diffusivity sums its couplings to the others by the heat flux, and we gave that sum's delta function a Gaussian's standard deviation of 1.2 meV, which is four spacings of the lower half of the modes. The modes have Bose–Einstein statistics, and the structure is frozen at every temperature. Anharmonicity, the long free paths of sound waves, any electrons' heat and a film's interfaces are left out.", "known_error": "It failed its check, and can read far too low. For 17 films of silicon nitride, silicon and carbon at room temperature, it gave a median 0.7 of the measured value, and 0.4 to 1.0 for eight in ten. It told them apart no better than one constant does. Hydrogenated silicon came out at a third of the measured value, and a bulk diamond-like carbon at under a tenth. Three carbon films read 0.8 to 1.5 at room temperature, and 0.4 to 0.9 at 100 K.", "cautions": ["Some of these results are doubtful; see the notes after them."], "at_300_k_w_per_m_k": 0.719, "along_x_y_and_z_at_300_k_w_per_m_k": [0.636, 0.742, 0.778], "by_temperature_w_per_m_k": {"100 K": 0.432, "150 K": 0.565, "200 K": 0.643, "250 K": 0.69, "300 K": 0.719, "400 K": 0.752, "500 K": 0.768, "600 K": 0.778}, "notes_on_the_results": {"cautions": ["In this cell, halving or doubling the Gaussian changes the value at 300 K by 11%.", "In this cell, halving or doubling the Gaussian changes the value at 100 K by 17%."]}}, "run_times": ["r²SCAN+rVV10 relaxation, perturbation theory and Allen–Feldman sums in our DFT code (105 atoms): 1,330 s on 16 vCPUs (AMD EPYC)."]}